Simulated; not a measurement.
{"formula": "Ba2TiO4", "space_group": "P2_1/c", "property": "infrared spectrum", "method": {"name": "r²SCAN, from the harmonic vibrations at Γ and the Born charges", "program": "dft", "known_error": "In our tests of r²SCAN on 200 measured infrared and Raman lines of 41 crystals, half of the frequencies were within 1.6% and nine in ten within 7%, soft ones worst, but no intensity was compared with a measurement."}, "notes": ["By symmetry, the optical modes are 21Ag + 21Bg, seen in Raman spectra alone; and 20Au + 19Bu, seen in infrared spectra alone.", "The lines are at their harmonic, transverse frequencies. Stability away from Γ wasn't calculated. Only some are described one by one, mostly the strongest. Intensities are areas, averaged over directions and for a mole of the formula as it's written. A relative one has the largest as 100, and is null where symmetry forbids the line. Brackets give the direction of the field that is absorbed. Only the main shares of the kinetic energy are given. A line with no motion named may still stretch bonds.", "The remaining notes are on the crystal's structure and ground state.", "In a wide-gap oxide of Ti, V, Nb, Ta, Mo or W, the gap in r²SCAN is typically 0 to 15% below the measured edge of absorption, by our tests."], "caution": "Some of these results are doubtful; see the notes after them.", "values": {"infrared_active_lines": 39, "strongest_line_cm-1": 701, "its_intensity_km_per_mol": 1110, "total_intensity_km_per_mol": 5123, "highest_polar_longitudinal_frequency_cm-1": 822, "lines": [{"frequency_cm-1": 48, "symmetry": "Bg", "relative_intensity": null, "raman_active": true, "kinetic_energy": "Ba 79%, O 16%"}, {"frequency_cm-1": 149, "symmetry": "Bu (⊥ b)", "relative_intensity": 16, "raman_active": false, "kinetic_energy": "O 63%, Ba 26%"}, {"frequency_cm-1": 160, "symmetry": "Au (∥ b)", "relative_intensity": 35, "raman_active": false, "kinetic_energy": "O 50%, Ba 28%, Ti 22%", "motion": "shifts TiO₄ groups"}, {"frequency_cm-1": 161, "symmetry": "Bu (⊥ b)", "relative_intensity": 19, "raman_active": false, "kinetic_energy": "O 58%, Ba 30%"}, {"frequency_cm-1": 674, "symmetry": "Bu (⊥ b)", "relative_intensity": 94, "raman_active": false, "kinetic_energy": "O 65%, Ti 35%", "motion": "stretches Ti–O antisymmetrically"}, {"frequency_cm-1": 679, "symmetry": "Bu (⊥ b)", "relative_intensity": 90, "raman_active": false, "kinetic_energy": "O 62%, Ti 38%", "motion": "stretches Ti–O antisymmetrically"}, {"frequency_cm-1": 701, "symmetry": "Au (∥ b)", "relative_intensity": 100, "raman_active": false, "kinetic_energy": "O 70%, Ti 30%", "motion": "stretches Ti–O antisymmetrically"}, {"frequency_cm-1": 714, "symmetry": "Bu (⊥ b)", "relative_intensity": 13, "raman_active": false, "kinetic_energy": "O 73%, Ti 27%", "motion": "stretches Ti–O antisymmetrically"}, {"frequency_cm-1": 769, "symmetry": "Au (∥ b)", "relative_intensity": 12, "raman_active": false, "kinetic_energy": "O 93%", "motion": "stretches Ti–O"}, {"frequency_cm-1": 772, "symmetry": "Bu (⊥ b)", "relative_intensity": 1, "raman_active": false, "kinetic_energy": "O 93%", "motion": "stretches Ti–O"}], "all_absorbing_lines_cm-1": [56, 61, 71, 83, 90, 96, 101, 106, 119, 124, 126, 135, 136, 149, 160, 161, 167, 172, 182, 185, 207, 279, 286, 289, 310, 315, 329, 333, 339, 364, 374, 674, 679, 679, 701, 714, 751, 769, 772], "their_relative_intensities": [0, 0, 0, 0, 10, 0, 1, 0, 10, 0, 6, 5, 5, 16, 35, 19, 8, 2, 0, 3, 0, 0, 1, 0, 4, 0, 1, 6, 2, 7, 1, 94, 1, 90, 100, 13, 6, 12, 1]}, "structure": {"cell": {"a": 6.147, "b": 7.682, "c": 11.873, "beta": 117.45}, "sites": [["Ba", "4e", 0.0252, -0.0011, 0.3007], ["Ba", "4e", 0.3069, 0.1595, 0.0744], ["Ti", "4e", 0.3434, 0.72, 0.0828], ["O", "4e", 0.1425, 0.6754, 0.6375], ["O", "4e", 0.2591, 0.6813, 0.428], ["O", "4e", 0.2791, 0.0091, 0.5656], ["O", "4e", 0.3336, 0.2397, 0.8116]], "relaxed_in": "r²SCAN", "starting_structure": "a measured one from the Crystallography Open Database"}, "ground_state": {"method": "r²SCAN", "program": "dft", "energy_above_hull_meV_per_atom": 0, "magnetic_order": "none"}, "notes_on_the_results": {"notes": ["The second strongest line, at 674 cm⁻¹, is 94% as strong as the strongest, so a small error could make them change places.", "The Born charges, as means over directions and each element's atoms, are 2.77 for Ba, 3.28 for Ti and −2.20 for O."]}, "run_times": {"this_property": ["r²SCAN DFPT Γ-point phonons, permittivity and Born charges with their ground state (28 atoms, 24 k-points): 10 min on 16 vCPUs (AMD EPYC)."]}}